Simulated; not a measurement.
{"formula": "NiPd6Zn5", "space_group": "Cmmm", "property": "Bader charges", "method": {"name": "r²SCAN, with Bader's analysis of the density", "program": "our DFT code", "known_error": "In our tests on over 100 crystals, our DFT code's and VASP's mean charges of an element differed by 0.01 e in the median, and by about 0.3 e at most, in perchlorates, where our DFT code's match a calculation with all the electrons."}, "notes": ["A Bader charge is not an oxidation state: in a salt it's usually smaller, and in an alloy it also counts how the atoms share the space.", "Our own script averages the atoms' charges, and gives any maximum of the density on a bond between two like atoms of a non-metal or metalloid to those atoms.", "Electrons between the atoms, as in an electride, count as an atom's unless the density has a maximum there.", "The remaining notes are on the crystal's structure and ground state.", "r²SCAN can give a metal moments that are too large, or that the real one lacks, and can choose the wrong order."], "structure": {"cell": {"a": 4.085, "b": 12.261, "c": 6.586}, "sites": [["Ni", "2a", 0, 0, 0], ["Pd", "4l", 0, 0.5, 0.2534], ["Pd", "8n", 0, 0.1671, 0.2481], ["Zn", "2d", 0, 0, 0.5], ["Zn", "4i", 0, 0.3394, 0], ["Zn", "4j", 0, 0.3334, 0.5]], "relaxed_in": "r²SCAN", "starting_structure": "a calculated one from the Alexandria database"}, "values": {"mean_charges_e": {"Ni": 0.21, "Pd": -0.44, "Zn": 0.48}, "mean_basin_volumes_Å3": {"Ni": 11.4, "Pd": 16.4, "Zn": 11.0}}, "ground_state": {"method": "r²SCAN", "program": "our DFT code", "energy_above_hull_meV_per_atom": 18, "magnetic_order": "antiferromagnetic"}, "run_times": {"this_property": ["Our DFT code, r²SCAN single point with Bader charges (24 atoms, 288 k-points, spin-polarised): 85 s on 16 vCPUs (AMD EPYC).", "Our DFT code, r²SCAN single point with Bader charges (24 atoms, 288 k-points, spin-polarised): 9.7 min on 32 vCPUs (Intel Xeon).", "Our DFT code, r²SCAN single point with Bader charges, with its SCF unconverged (24 atoms, 288 k-points, spin-polarised): 8.2 min on 16 vCPUs (AMD EPYC).", "Together these used 7.7 vCPU-hours."]}}